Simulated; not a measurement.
{"series": "The resistance of the Σ7 (0001) twist boundary in hcp conductors", "what_changes": "the conductor, and with it any crystal structure and the boundary's lowest form, such as which element lies on its plane", "about": "These values are gathered from the members' own records, and the series may have further members that aren't given here. A pair of members is compared in the methods that have both. The methods disagree on it if two put it in opposite orders, each by more than any stated margin, and it's otherwise too close to tell if one is within that margin. Signs are counted likewise. A percentage is null where the mean size is within the margin. Agreement between methods doesn't show that they're right.", "quantities": [{"quantity": "the specific resistance at 300 K, in fΩ m²", "methods_and_checks": [{"for": ["Co (hcp)"], "about": "The resistance leaves out the perfect crystals' ballistic one. In a magnet each spin's resistance is found alone, and the two are combined in parallel. This method missed its lab check. As a share of what measured polycrystals show for each boundary crossed, which is itself uncertain by up to twofold, the median resistance of clean coincidence boundaries was about 90% in Al, 20% in Cu and 20% in Ni. Against less certain measurements it was about 50% in Au and 80% in Mo. Aluminium's coherent twin resisted 9 times as much as in its one measurement, in each of two programs. Earlier studies by this method missed too, as real boundaries in bulk metals resisted more than the calculated ones."}, {"for": ["Hf (hcp)", "Re (hcp)"], "about": "Landauer transmission from plane-wave DFT, in r²SCAN, PBEsol, LAK (the meta-GGA of Lebeda, Aschebrock and Kümmel) and PBEsol+SOC (with spin–orbit coupling), across one flat, ordered boundary that r²SCAN relaxed from potentials' proposals. The resistance leaves out the perfect crystals' ballistic one. This method missed its lab check. As a share of what measured polycrystals show for each boundary crossed, which is itself uncertain by up to twofold, the median resistance of clean coincidence boundaries was about 90% in Al, 20% in Cu and 20% in Ni. Against less certain measurements it was about 50% in Au and 80% in Mo. Aluminium's coherent twin resisted 9 times as much as in its one measurement, in each of two programs. Earlier studies by this method missed too, as real boundaries in bulk metals resisted more than the calculated ones."}, {"for": ["Ru (hcp)", "Zr (hcp)"], "about": "Landauer transmission from plane-wave DFT, in r²SCAN, PBEsol and LAK (the meta-GGA of Lebeda, Aschebrock and Kümmel), across one flat, ordered boundary that r²SCAN relaxed from potentials' proposals. The resistance leaves out the perfect crystals' ballistic one. This method missed its lab check. As a share of what measured polycrystals show for each boundary crossed, which is itself uncertain by up to twofold, the median resistance of clean coincidence boundaries was about 90% in Al, 20% in Cu and 20% in Ni. Against less certain measurements it was about 50% in Au and 80% in Mo. Aluminium's coherent twin resisted 9 times as much as in its one measurement, in each of two programs. Earlier studies by this method missed too, as real boundaries in bulk metals resisted more than the calculated ones."}, {"for": ["Ti (hcp)"], "about": "Landauer transmission from plane-wave DFT, in r²SCAN, PBEsol and LDA, across one flat, ordered boundary that r²SCAN relaxed from potentials' proposals. The resistance leaves out the perfect crystals' ballistic one. This method missed its lab check. As a share of what measured polycrystals show for each boundary crossed, which is itself uncertain by up to twofold, the median resistance of clean coincidence boundaries was about 90% in Al, 20% in Cu and 20% in Ni. Against less certain measurements it was about 50% in Au and 80% in Mo. Aluminium's coherent twin resisted 9 times as much as in its one measurement, in each of two programs. Earlier studies by this method missed too, as real boundaries in bulk metals resisted more than the calculated ones."}], "members": [{"member": "Co (hcp)"}, {"member": "Hf (hcp)", "note": "Its disturbed atoms lie in separate layers, or spread over more than 9 Å, so it may include a fault beside the named boundary, and its values are those of the whole.", "r²SCAN": 2.4, "PBEsol": 2.36, "LAK": 2.63, "PBEsol+SOC": 2.63}, {"member": "Re (hcp)", "note": "In the transmission's longer slab r²SCAN leaves a force of 0.21 eV/Å on a relaxed atom.", "r²SCAN": 0.581, "PBEsol": 0.565, "LAK": 0.622, "PBEsol+SOC": 1.06}, {"member": "Ru (hcp)", "r²SCAN": 0.627, "PBEsol": 0.626, "LAK": 0.633}, {"member": "Ti (hcp)", "note": "In r²SCAN: a crystal's potential in the slab strays from its bulk's by over 0.15 eV somewhere, so the slab may be too short. In PBEsol and LDA: the program warned of lost moment.", "r²SCAN": 1.92, "PBEsol": 1.94, "LDA": 1.93}, {"member": "Zr (hcp)", "note": "Its disturbed atoms lie in separate layers, or spread over more than 9 Å, so it may include a fault beside the named boundary, and its values are those of the whole.", "r²SCAN": 2.28, "PBEsol": 2.38, "LAK": 2.33}]}]}